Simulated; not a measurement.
{"formula": "RhSnS3", "space_group": "P2_1/m", "property": "orbital make-up of the electronic states", "method": {"name": "r²SCAN+rVV10, with Löwdin's projections of the states", "program": "our DFT code", "known_error": "In our tests on 61 crystals, our DFT code and VASP agreed within 0.05 eV on a centre and 1 point on a share nine times in ten, but another choice of orbitals often changes a share by 10 to 60% of itself, and typically moves a centre by 0.1 eV, or by 0.3 for an early metal's d and 0.7 for a metal's p."}, "notes": ["Our DFT code projects the states on free atoms' orbitals, made orthogonal by Löwdin's method, and our own script averages over energy, so counts and shares are approximate.", "A shell's centre is the mean energy of the middle 80% of its filled states, over all its element's atoms, and its marks are the means around their 10% and 90% points. Its count includes its share of the bonds, so a formally empty shell has one too.", "Energies are from the Fermi level, and states are counted down to −12 eV, or −17 for Sn 5s, Sn 5p and S 3p. A shell may have gaps between its marks, so its centre is a mean and needn't be a level. Weight in a distant band can pull a mark far out, and the centre too.", "Densities of states are of both spins, and are converged to about 5%, except beside narrow peaks and in dips. Those at the Fermi level are averaged over about 0.1 eV, so beside a steep edge they take in its tail.", "The rest of the states lies in shells that aren't named, such as most elements' outer s, or in no orbital, as between the atoms. Most metals' empty p shells aren't projected on, so their neighbours' counts and shares take in part of that weight.", "These states are calculated without spin–orbit coupling, which would split Sn 5p."], "structure": {"cell": {"a": 6.312, "b": 3.631, "c": 8.632, "beta": 90.89}, "sites": [["Rh", "2e", 0.0817, 0.25, 0.1721], ["Sn", "2e", 0.4152, 0.25, 0.7982], ["S", "2e", 0.0533, 0.25, 0.6792], ["S", "2e", 0.3866, 0.25, 0.3386], ["S", "2e", 0.7887, 0.25, 0.9877]], "relaxed_in": "r²SCAN+rVV10", "starting_structure": "a calculated one from the Alexandria database"}, "values": {"filled_shells": {"Rh 4d": {"electrons_per_atom": 7.9, "centre_eV": -2.95, "lower_mark_eV": -5.6, "upper_mark_eV": -1.2}, "Sn 5s": {"electrons_per_atom": 1.5, "centre_eV": -6.97, "lower_mark_eV": -13.2, "upper_mark_eV": -1.1}, "Sn 5p": {"electrons_per_atom": 1.9, "centre_eV": null, "lower_mark_eV": null, "upper_mark_eV": -1.3}, "S 3p": {"electrons_per_atom": 4.4, "centre_eV": -3.9, "lower_mark_eV": -6.7, "upper_mark_eV": -1.4}}, "states_at_the_fermi_level_per_eV_per_atom": 0.37, "mean_states_per_eV_per_atom_in_ranges_from_the_fermi_level": {"−1.5 to 0 eV": 0.47, "−0.3 to 0 eV": 0.38, "0 to 0.3 eV": 0.27, "0 to 1.5 eV": 0.35}, "shares_at_the_fermi_level_percent": {"S 3p": 45, "Rh 4d": 20, "Sn 5s": 17, "Sn 5p": 10, "the rest": 7}, "states_at_the_fermi_level_per_eV_per_atom_of_its_element": {"Rh 4d": 0.36, "Sn 5s": 0.31, "Sn 5p": 0.19, "S 3p": 0.28}}, "ground_state": {"method": "r²SCAN+rVV10", "program": "our DFT code", "energy_above_hull_meV_per_atom": 89, "magnetic_order": "none"}, "notes_on_the_results": {"notes": ["Part of Sn 5p lies far down, among the s bands, which pull its lower mark down to −14.1 eV, and can pull its centre too, which comes out at −6.27 eV, so neither is given as a value.", "Within 1.5 eV of the Fermi level the density of states, per eV and atom and averaged over about 0.1 eV, is highest (1.25) at the lower end of that range. Within 1.5 eV of the Fermi level it is lowest (0.038) at −0.70 eV."]}, "run_times": {"this_property": ["Our DFT code, r²SCAN+rVV10 single point with density of states (10 atoms, 240 k-points, 1,584-point k-mesh for the density of states): 37 s on 16 vCPUs (AMD EPYC)."]}}